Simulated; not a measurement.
{"molecule": "Ru(CO)3(thf)", "what": "How tricarbonyl(tetrahydrofuran)ruthenium ionises, takes up an electron and breaks into ions, in the gas", "formula": "C7H8O4Ru", "ligands": {"CO": "carbonyl", "thf": "tetrahydrofuran"}, "about": "Each species is calculated as one molecule in vacuum, in its lowest form found. Molecules are chosen to fill series, and some have never been made.", "series": ["The ions of M(CO)3(thf), in the gas", "The ions of Ru(CO)3L (L neutral), in the gas", "Ions by the loss of CO from M(CO)3(thf), in the gas", "Ions by the loss of CO from Ru(CO)3L (L neutral), in the gas", "Ions by the loss of thf from M(CO)3(thf), in the gas", "Ions by the loss of L from Ru(CO)3L (L neutral), in the gas"], "method": {"program": "PySCF 2.15.1, with density fitting. Our own code converges most of its orbitals, by direct minimisation, moves the atoms, and does some of its sums in a faster order.", "structures": "Relaxed in ωB97X-D3(BJ) and def2-TZVP (def2-SVP on C and H past 12 atoms), with core potentials beyond Kr, and with diffuse s and p functions for an anion. Differences of its forces gave the harmonic vibrations. Hirshfeld's charges and spins rest on spherical, spin-restricted Hartree–Fock atoms in their ground configurations, with fractional fillings.", "search": "A neutral's shapes, conformers and spins were searched with the learned potential OrbMol-v2, and then with DFT. Each ion was relaxed in its likely spins, first in def2-SVP, from the neutral's structure, from forms that the potential proposed and, with up to 8 atoms, from stretched and bent ones. It's the lowest form that any start reached, even if its bonds changed. Other isomers weren't searched for, and may lie lower.", "energies": "Differences of single points on those structures, with all electrons and scalar relativity (X2C), in x2c-TZVPPall with diffuse s, p and d functions (on H, x2c-TZVPall with a diffuse s). Each electronic state is the lowest found in ωB97X-D3(BJ), and the other methods start from it. Open shells are unrestricted, and so is a singlet where that was found to lower it. The main method is ωB97M-V, whose VV10 term is added after convergence, and B2GP-PLYP is a double hybrid. Each species has the spin that is lowest in ωB97M-V, unless all three other functionals put another lower. PBE0, and r²SCAN more so, tend to spread a hole or an extra electron too widely, which makes such ions too stable. An anion counts only if it holds its electron, in ωB97M-V and at its own structure, since the energy of one that doesn't depends on the basis.", "shared_terms": "Every method's value includes the same spin–orbit shift, from two-component X2C with Boettger's screening, in a split-valence basis, with 30% exact and 70% non-collinear Slater exchange, whose spin part is scaled where a transition metal's spin would otherwise change. In tests that scaling itself lowered a state by up to 0.14 eV (2% of an ionisation energy), and which states had it isn't recorded. The shift can also miss much of a degenerate level's lowering, which matters most in small radicals of heavy metals. Adiabatic values and thresholds are for 0 K, with the same unscaled zero-point energies. Vertical ones have none. An affinity is positive where the anion lies below the neutral.", "neutrals_whose_search_was_refined_in_PBE0-D3(BJ)_in_dft": ["Ru(CO)3(thf)", "CO", "Ru(CO)3", "THF"]}, "checks_against_measurements": ["On 24 measured vertical ionisation energies of transition metals' compounds (d⁰ and d¹⁰ halides and oxides, metallocenes and two carbonyls), ωB97M-V is off by a mean of 0.22 eV (2.3%), which passes the limit of 5% that was set beforehand, as do its trends. It had no case like this one, so this counts as unchecked.", "On 23 measured adiabatic ionisation energies of transition metals' compounds (small oxides, carbonyls, Cp compounds and three monofluorides), ωB97M-V is off by a mean of 0.22 eV (2.9%), which passes the limit of 5% that was set beforehand, as do its trends. It had no case like this one, so this counts as unchecked.", "On 36 measured adiabatic electron affinities of transition metals' compounds (mostly oxides and carbonyls, with only two halides), ωB97M-V is off by a mean of 0.20 eV (9.8%), which passes the limit of 12% that was set beforehand, as do its trends. It had no case like this one, so this counts as unchecked.", "On 14 measured vertical detachment energies (two thirds of them of metal halides' closed-shell anions), ωB97M-V is off by a mean of 0.13 eV (2.7%), but that is too few to judge. It gave no value for 1 more. Its mean signed error is -2.0%, and its largest is 0.22 eV. Its differences between related molecules are 17% off, and 5 of the 5 that are clearly not zero have the right sign. The other methods' mean errors are PBE0-D3(BJ) 11.1% on 14, r²SCAN-D4 15.0% on 14, B2GP-PLYP-D3(BJ) 5.4% on 14, CCSD(T) 1.2% on 14.", "On 16 measured thresholds of dissociative ionisation (of halomethanes, three hydrides and three carbonyls), ωB97M-V is off by a mean of 0.25 eV (2.1%), which passes the limit of 3% that was set beforehand, as do its trends. It had no case like this one, so this counts as unchecked.", "Vertical affinities and the other thresholds have no check of their own."], "check_of_the_search": "120 of these molecules, of up to 25 atoms, were drawn at random and calculated again from other starts, with twice the search. Of 63 main-group ones, 59 kept their ionisation energies and adiabatic affinity within 0.05 eV (about 0.5% of an ionisation energy), and in 1 a value changed by over 0.2 eV or only one search found the ion. Of 57 with a transition metal, 54 kept their ionisation energies and adiabatic affinity within 0.05 eV (about 0.5% of an ionisation energy), and in none a value changed by over 0.2 eV or only one search found the ion.", "check_in_a_second_code": "Psi4 1.11 repeated ωB97M-V's single points for 56 small molecules drawn at random, from its own first guess and with no search for the electronic state. Of 99 adiabatic ionisation energies and affinities, 88 agree within 0.02 eV (about 0.2% of an ionisation energy, or 1% of an affinity), and 9 differ by over 0.1 eV. In 8 of those Psi4's total energies are the higher, as they would be if it stopped in a higher state. The median difference is 0.3 meV. ", "doubts": ["Some of these results are doubtful; see the notes after them."], "ionisation": {"vertical_ionisation_energy": {"eV": {"ωB97M-V": 7.3, "PBE0-D3(BJ)": 7.45, "r²SCAN-D4": 7.56, "B2GP-PLYP-D3(BJ)": 7.81}, "agreement": "They agree on its sign, and span 0.51 eV (7% of ωB97M-V's).", "of_which_eV": {"spin–orbit": -0.03}}, "adiabatic_ionisation_energy": {"eV": {"ωB97M-V": 6.32, "PBE0-D3(BJ)": 6.59, "r²SCAN-D4": 6.81, "B2GP-PLYP-D3(BJ)": 6.98}, "agreement": "They agree on its sign, and span 0.66 eV (10% of ωB97M-V's).", "of_which_eV": {"zero-point": 0.01, "spin–orbit": -0.01}}, "the_ion's_relaxation_from_the_neutral's_structure_in_ωB97M-V_eV": -1.01, "the_orbital_that_is_emptied_in_ωB97M-V": {"percent_on": {"Ru 4d": 76, "Ru 5s": 8, "C 2p": 7, "O 2p": 6}, "rms_radius_Å": 1.4, "without_that_electron_it_is_a": "doublet"}}, "attachment": {"vertical_electron_affinity": {"eV": {"ωB97M-V": 0.2, "PBE0-D3(BJ)": 0.35, "r²SCAN-D4": 0.45, "B2GP-PLYP-D3(BJ)": 0.29}, "agreement": "They agree on its sign, and span 0.25 eV (125% of ωB97M-V's).", "of_which_eV": {"spin–orbit": 0.0}}, "adiabatic_electron_affinity": {"eV": {"ωB97M-V": 0.65, "PBE0-D3(BJ)": 0.81, "r²SCAN-D4": 0.96, "B2GP-PLYP-D3(BJ)": 0.93}, "agreement": "They agree on its sign, and span 0.31 eV (48% of ωB97M-V's).", "of_which_eV": {"zero-point": 0.07, "spin–orbit": 0.0}}, "anion's_vertical_detachment_energy": {"eV": {"ωB97M-V": 1.74, "PBE0-D3(BJ)": 1.89, "r²SCAN-D4": 1.99, "B2GP-PLYP-D3(BJ)": 2.08}, "agreement": "They agree on its sign, and span 0.34 eV (20% of ωB97M-V's).", "of_which_eV": {"spin–orbit": 0.0}}, "the_ion's_relaxation_from_the_neutral's_structure_in_ωB97M-V_eV": -0.38, "the_extra_electron's_orbital_in_the_relaxed_anion_in_ωB97M-V": {"percent_on": {"Ru 4d": 38, "C 2p": 27, "C 2s": 12, "O 2p": 12, "beyond the free atoms' filled and partly filled shells": 9}, "rms_radius_Å": 1.9, "without_that_electron_it_is_a": "singlet"}}, "breaking": {"a_threshold_is": "The least energy that an electron has to bring, for two parts at rest in their lowest forms. An ion can appear later than that, since no barrier or rate of breaking is calculated, and attachment happens only at the molecule's resonances, which aren't calculated either. A negative threshold means that the step gives out energy. To break a bond into neutrals or an ion pair, an electron usually has to excite the molecule first, which can take several eV more than the energy given. Only the breaks that are listed were calculated, and another, such as one within a ligand or the loss of H2 or HX, may need less.", "breaks": [{"parts": [{"species": "Ru(CO)2(thf)", "name": "dicarbonyl(tetrahydrofuran)ruthenium", "spins": {"Ru(CO)2(thf)": "singlet", "Ru(CO)2(thf)⁺": "doublet", "Ru(CO)2(thf)⁻": "doublet"}, "in_ωB97M-V_eV": {"adiabatic ionisation energy": 6.23, "adiabatic electron affinity": 0.43}}, {"species": "CO", "name": "carbon monoxide", "spins": {"CO": "singlet", "CO⁺": "doublet"}, "in_ωB97M-V_eV": {"adiabatic ionisation energy": 14.21}, "notes": ["No form of CO⁻ was found that holds its electron and lies less than 1 eV above CO, in ωB97X-D3(BJ) and without zero-point energy."]}], "thresholds": [{"bond dissociation energy at 0 K": "Ru(CO)3(thf) → Ru(CO)2(thf) + CO", "eV": {"ωB97M-V": 1.46, "PBE0-D3(BJ)": 1.73, "r²SCAN-D4": 1.84, "B2GP-PLYP-D3(BJ)": 1.65}, "agreement": "They agree on its sign, and span 0.38 eV (26% of ωB97M-V's).", "of_which_eV": {"zero-point": -0.07, "spin–orbit": 0.0}}, {"dissociative ionisation": "e⁻ + Ru(CO)3(thf) → Ru(CO)2(thf)⁺ + CO + 2 e⁻", "eV": {"ωB97M-V": 7.7, "PBE0-D3(BJ)": 8.11, "r²SCAN-D4": 8.37, "B2GP-PLYP-D3(BJ)": 8.49}, "agreement": "They agree on its sign, and span 0.79 eV (10% of ωB97M-V's).", "of_which_eV": {"zero-point": -0.08, "spin–orbit": -0.01}, "dissociation_energy_of_Ru(CO)3(thf)⁺_into_these_in_ωB97M-V_eV": 1.38}, {"dissociative ionisation": "e⁻ + Ru(CO)3(thf) → Ru(CO)2(thf) + CO⁺ + 2 e⁻", "eV": {"ωB97M-V": 15.68, "PBE0-D3(BJ)": 15.7, "r²SCAN-D4": 15.68, "B2GP-PLYP-D3(BJ)": 15.67}, "agreement": "They agree on its sign, and span 0.03 eV (0% of ωB97M-V's).", "of_which_eV": {"zero-point": -0.06, "spin–orbit": 0.0}, "dissociation_energy_of_Ru(CO)3(thf)⁺_into_these_in_ωB97M-V_eV": 9.36}, {"dissociative attachment": "e⁻ + Ru(CO)3(thf) → Ru(CO)2(thf)⁻ + CO", "eV": {"ωB97M-V": 1.04, "PBE0-D3(BJ)": 1.14, "r²SCAN-D4": 1.09, "B2GP-PLYP-D3(BJ)": 0.89}, "agreement": "They agree on its sign, and span 0.25 eV (24% of ωB97M-V's).", "of_which_eV": {"zero-point": -0.14, "spin–orbit": 0.0}, "dissociation_energy_of_Ru(CO)3(thf)⁻_into_these_in_ωB97M-V_eV": 1.69}, {"ion pair": "e⁻ + Ru(CO)3(thf) → Ru(CO)2(thf)⁻ + CO⁺ + e⁻", "eV": {"ωB97M-V": 15.25, "PBE0-D3(BJ)": 15.12, "r²SCAN-D4": 14.93, "B2GP-PLYP-D3(BJ)": 14.91}, "agreement": "They agree on its sign, and span 0.34 eV (2% of ωB97M-V's).", "of_which_eV": {"zero-point": -0.13, "spin–orbit": 0.0}}]}, {"parts": [{"species": "Ru(CO)3", "name": "tricarbonylruthenium", "spins": {"Ru(CO)3": "singlet", "Ru(CO)3⁺": "doublet", "Ru(CO)3⁻": "doublet"}, "in_ωB97M-V_eV": {"adiabatic ionisation energy": 7.16, "adiabatic electron affinity": 1.58}}, {"species": "THF", "name": "tetrahydrofuran", "spins": {"THF": "singlet", "THF⁺": "doublet"}, "in_ωB97M-V_eV": {"adiabatic ionisation energy": 9.22}, "notes": ["No form of THF⁻ was found that holds its electron and lies less than 1 eV above THF, in ωB97X-D3(BJ) and without zero-point energy."]}], "thresholds": [{"bond dissociation energy at 0 K": "Ru(CO)3(thf) → Ru(CO)3 + THF", "eV": {"ωB97M-V": 1.22, "PBE0-D3(BJ)": 1.23, "r²SCAN-D4": 1.33, "B2GP-PLYP-D3(BJ)": 1.44}, "agreement": "They agree on its sign, and span 0.22 eV (18% of ωB97M-V's).", "of_which_eV": {"zero-point": -0.07, "spin–orbit": 0.0}}, {"dissociative ionisation": "e⁻ + Ru(CO)3(thf) → Ru(CO)3⁺ + THF + 2 e⁻", "eV": {"ωB97M-V": 8.37, "PBE0-D3(BJ)": 8.7, "r²SCAN-D4": 9.02, "B2GP-PLYP-D3(BJ)": 9.24}, "agreement": "They agree on its sign, and span 0.87 eV (10% of ωB97M-V's).", "of_which_eV": {"zero-point": -0.06, "spin–orbit": -0.01}, "dissociation_energy_of_Ru(CO)3(thf)⁺_into_these_in_ωB97M-V_eV": 2.06}, {"dissociative ionisation": "e⁻ + Ru(CO)3(thf) → Ru(CO)3 + THF⁺ + 2 e⁻", "eV": {"ωB97M-V": 10.44, "PBE0-D3(BJ)": 10.29, "r²SCAN-D4": 10.25, "B2GP-PLYP-D3(BJ)": 10.77}, "agreement": "They agree on its sign, and span 0.52 eV (5% of ωB97M-V's).", "of_which_eV": {"zero-point": -0.16, "spin–orbit": 0.0}, "dissociation_energy_of_Ru(CO)3(thf)⁺_into_these_in_ωB97M-V_eV": 4.12}, {"dissociative attachment": "e⁻ + Ru(CO)3(thf) → Ru(CO)3⁻ + THF", "eV": {"ωB97M-V": -0.36, "PBE0-D3(BJ)": -0.58, "r²SCAN-D4": -0.67, "B2GP-PLYP-D3(BJ)": -0.54}, "agreement": "They agree on its sign, and span 0.31 eV (86% of ωB97M-V's).", "of_which_eV": {"zero-point": -0.11, "spin–orbit": 0.0}, "dissociation_energy_of_Ru(CO)3(thf)⁻_into_these_in_ωB97M-V_eV": 0.28}, {"ion pair": "e⁻ + Ru(CO)3(thf) → Ru(CO)3⁻ + THF⁺ + e⁻", "eV": {"ωB97M-V": 8.86, "PBE0-D3(BJ)": 8.47, "r²SCAN-D4": 8.25, "B2GP-PLYP-D3(BJ)": 8.78}, "agreement": "They agree on its sign, and span 0.61 eV (7% of ωB97M-V's).", "of_which_eV": {"zero-point": -0.2, "spin–orbit": 0.0}}]}], "notes": ["In ωB97M-V the lowest dissociative ionisation here is e⁻ + Ru(CO)3(thf) → Ru(CO)2(thf)⁺ + CO + 2 e⁻, at 7.70 eV. It's the lowest in the other methods too.", "In ωB97M-V the lowest dissociative attachment here is e⁻ + Ru(CO)3(thf) → Ru(CO)3⁻ + THF, at -0.36 eV. It's the lowest in the other methods too."]}, "structures": [{"species": "Ru(CO)3(thf)", "spin": "singlet", "in_ωB97X-D3(BJ)": {"parts": [{"part": "Ru", "count": 1, "Hirshfeld_charge_e": 0.13}, {"part": "CO", "count": 1, "distances_Å": {"Ru–C": 1.839}, "Hirshfeld_charge_e": -0.11}, {"part": "CO", "count": 2, "distances_Å": {"Ru–C": 1.907}, "Hirshfeld_charge_e": -0.13}, {"part": "thf", "count": 1, "distances_Å": {"Ru–O": 2.159}, "Hirshfeld_charge_e": 0.23}], "angles_degrees": {"C–Ru–C": [89, 139], "C–Ru–O": [94, 95, 171]}, "zero_point_energy_eV": 3.946, "atoms_Å": "Ru 0.000 0.000 0.000; C 0.081 -1.275 1.324; O 0.092 -2.083 2.143; C 1.260 -1.023 -1.001; O 2.170 -1.542 -1.477; C 0.002 1.343 1.353; O 0.219 2.125 2.168; C -1.333 3.195 -2.784; C -0.176 2.615 -3.603; C 0.032 1.244 -2.967; O -0.429 1.384 -1.600; C -1.012 2.690 -1.386; H -2.297 2.785 -3.126; H -1.390 4.292 -2.828; H 0.726 3.235 -3.481; H -0.396 2.543 -4.677; H 1.081 0.922 -2.946; H -0.576 0.458 -3.443; H -1.886 2.560 -0.734; H -0.270 3.324 -0.873"}}, {"species": "Ru(CO)3(thf)⁺", "spin": "doublet", "⟨S²⟩_in_ωB97M-V": 0.75, "spins_relaxed": ["doublet", "quartet"], "starts_relaxed": {"by the learned potential": 28, "by DFT": 4}, "in_ωB97X-D3(BJ)": {"parts": [{"part": "Ru", "count": 1, "Hirshfeld_charge_e": 0.38, "Hirshfeld_spin": 0.98}, {"part": "CO", "count": 2, "distances_Å": {"Ru–C": 1.996}, "Hirshfeld_charge_e": 0.13, "Hirshfeld_spin": 0.01}, {"part": "CO", "count": 1, "distances_Å": {"Ru–C": 1.898}, "Hirshfeld_charge_e": 0.05, "Hirshfeld_spin": 0.0}, {"part": "thf", "count": 1, "distances_Å": {"Ru–O": 2.122}, "Hirshfeld_charge_e": 0.32, "Hirshfeld_spin": 0.01}], "angles_degrees": {"C–Ru–C": [89, 178], "C–Ru–O": [91, 180]}, "zero_point_energy_eV": 3.953, "atoms_Å": "Ru 0.000 0.000 0.000; C 0.568 0.415 -1.868; O 0.900 0.620 -2.926; C 0.354 -1.835 -0.332; O 0.566 -2.931 -0.532; C -0.556 -0.474 1.857; O -0.870 -0.771 2.899; C -1.295 4.221 0.168; C -0.320 4.195 1.349; C -0.222 2.711 1.664; O -0.394 2.052 0.370; C -0.876 3.000 -0.634; H -1.228 5.142 -0.426; H -2.334 4.114 0.517; H -0.674 4.774 2.213; H 0.664 4.591 1.052; H -1.035 2.369 2.325; H 0.749 2.400 2.074; H -1.696 2.518 -1.184; H -0.040 3.215 -1.319"}}, {"species": "Ru(CO)3(thf)⁻", "spin": "doublet", "⟨S²⟩_in_ωB97M-V": 0.76, "starts_relaxed": {"by the learned potential": 21, "by DFT": 3}, "in_ωB97X-D3(BJ)": {"parts": [{"part": "Ru", "count": 1, "Hirshfeld_charge_e": 0.08, "Hirshfeld_spin": 0.56}, {"part": "CO", "count": 1, "distances_Å": {"Ru–C": 1.837}, "Hirshfeld_charge_e": -0.31, "Hirshfeld_spin": 0.12}, {"part": "CO", "count": 2, "distances_Å": {"Ru–C": 1.877}, "Hirshfeld_charge_e": -0.38, "Hirshfeld_spin": 0.14}, {"part": "thf", "count": 1, "distances_Å": {"Ru–O": 2.467}, "Hirshfeld_charge_e": -0.01, "Hirshfeld_spin": 0.05}], "angles_degrees": {"C–Ru–C": [96, 121], "C–Ru–O": [112, 114, 115]}, "zero_point_energy_eV": 3.879, "atoms_Å": "Ru 0.000 0.000 0.000; C -1.603 -0.893 0.083; O -2.590 -1.518 0.193; C 1.019 -1.478 -0.547; O 1.565 -2.506 -0.692; C 0.004 0.555 1.793; O -0.015 0.667 2.961; C -2.392 1.890 -1.966; C -1.747 0.938 -3.002; C -0.260 1.308 -2.952; O -0.052 1.839 -1.643; C -1.195 2.655 -1.380; H -2.898 1.315 -1.179; H -3.123 2.578 -2.420; H -2.164 1.058 -4.014; H -1.876 -0.108 -2.689; H -0.016 2.092 -3.700; H 0.420 0.455 -3.072; H -1.244 2.803 -0.293; H -1.058 3.633 -1.886"}}], "notes_on_the_results": {"doubts": ["ωB97M-V lies 0.41 eV outside the other functionals' range for e⁻ + Ru(CO)3(thf) → Ru(CO)2(thf)⁺ + CO + 2 e⁻ (and over 0.3 eV for 1 more threshold), so the main value is unsure. In smaller compounds of transition metals where it did so, CCSD(T) usually lay towards the others."]}, "run_times": ["ωB97X-D3(BJ) relaxations of a neutral species, with its vibrations, and its single points in four functionals and with spin–orbit coupling, and its ions at that structure, its Hartree–Fock orbitals and its dipole in small fields, in PySCF (20 atoms): 1,508 s on 16 vCPUs (AMD EPYC).", "search over the ions' shapes, conformers and spins, with the learned potential OrbMol-v2, 4 runs (7 to 20 atoms): 23 to 91 s each on 4 vCPUs (AMD EPYC).", "ωB97X-D3(BJ) relaxations of a cation, with its vibrations, and its single points in four functionals and with spin–orbit coupling, in PySCF (20 atoms): 1,772 s on 16 vCPUs (Intel Xeon).", "ωB97X-D3(BJ) relaxations of an anion, with its vibrations, and its single points in four functionals and with spin–orbit coupling, in PySCF (20 atoms): 2,296 s on 16 vCPUs (AMD EPYC).", "search over shapes, conformers and spins, with the learned potential OrbMol-v2 (18 atoms): 74 s on 4 vCPUs (AMD EPYC).", "ωB97X-D3(BJ) relaxations of a neutral species, with its vibrations, and its single points in four functionals and with spin–orbit coupling, and its ions at that structure, its Hartree–Fock orbitals and its dipole in small fields, in PySCF, 2 runs (7 to 18 atoms): 839 to 2,527 s each on 8 vCPUs (AMD EPYC, Intel Xeon).", "ωB97X-D3(BJ) relaxations of a cation, with its vibrations, and its single points in four functionals and with spin–orbit coupling, in PySCF, 2 runs (7 to 18 atoms): 746 to 2,044 s each on 8 vCPUs (AMD EPYC).", "ωB97X-D3(BJ) relaxations of an anion, with its vibrations, and its single points in four functionals and with spin–orbit coupling, in PySCF, 2 runs (7 to 18 atoms): 928 to 2,999 s each on 8 vCPUs (AMD EPYC, Intel Xeon).", "ωB97X-D3(BJ) relaxations of a neutral species, with its vibrations, and its single points in four functionals and with spin–orbit coupling, and its ions at that structure, its Hartree–Fock orbitals and its dipole in small fields, in PySCF, 2 runs (2 to 13 atoms): 21 to 278 s each on 4 vCPUs (AMD EPYC).", "ωB97X-D3(BJ) relaxations of a cation, with its vibrations, and its single points in four functionals and with spin–orbit coupling, in PySCF, 2 runs (2 to 13 atoms): 26 to 252 s each on 4 vCPUs (AMD EPYC).", "ωB97X-D3(BJ) relaxations of an anion, in PySCF, 2 runs (2 to 13 atoms): 14 to 40 s each on 4 vCPUs (AMD EPYC, Intel Xeon)."]}